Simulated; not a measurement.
{"formula": "La2SeCl2", "space_group": "R-3m", "property": "electric field gradients and quadrupole couplings", "method": {"name": "r²SCAN+rVV10", "program": "dft", "known_error": "In our tests on 74 crystals, 83 quadrupole couplings of various elements lay typically 10% from the measured ones, and within 25% four times in five, though small ones can be far off."}, "notes": ["The gradients are for atoms at rest. Vzz is the tensor's principal value of largest size. A coupling is the size of eQVzz/h, for the isotope's tabulated quadrupole moment Q (Stone, IAEA, INDC(NDS)-0833, 2021)."], "caution": "Some of these results are doubtful; see the notes after them.", "structure": {"cell": {"a": 4.229, "c": 28.15}, "sites": [["La", "6c", 0, 0, 0.3931], ["Se", "3a", 0, 0, 0], ["Cl", "6c", 0, 0, 0.2148]], "relaxed_in": "r²SCAN+rVV10", "starting_structure": "a calculated one from the Open Quantum Materials Database"}, "values": {"sites": {"La": {"Vzz_1e21_V_per_m2": 1.14, "asymmetry": 0.0, "isotope": "139La", "quadrupole_coupling_size_MHz": 5.69, "highest_NQR_line_MHz": 1.22}, "Se": {"Vzz_1e21_V_per_m2": 1.6, "asymmetry": 0.0}, "Cl": {"Vzz_1e21_V_per_m2": -1.48, "asymmetry": 0.0, "Vzz_axis": "along c", "isotope": "35Cl", "quadrupole_coupling_size_MHz": 2.91, "highest_NQR_line_MHz": 1.46}}}, "ground_state": {"method": "r²SCAN+rVV10", "program": "dft", "energy_above_hull_meV_per_atom": 35, "magnetic_order": "none"}, "notes_on_the_results": {"notes": ["By Löwdin's projections, Cl's p orbital along the axis of Vzz holds 1.83 electrons, and the two across it 1.80 each on average. These counts move charge from anions to cations, so they compare only between sites with like neighbours, and to about 0.03 electron. In our tests an imbalance of under 0.2 electron followed the gradient poorly.", "At La and Se, a coarser mesh of k-points may change the gradient by up to a quarter, or by 0.04 × 10²¹ V/m² where it is small."]}, "run_times": {"this_property": ["r²SCAN+rVV10 single point with electric field gradients (5 atoms, 3,267 k-points): 17 s on 16 vCPUs (Intel Xeon).", "r²SCAN+rVV10 single point with electric field gradients (5 atoms, 1,350 k-points): 44 s on 4 vCPUs (Intel Xeon).", "r²SCAN+rVV10 single point (5 atoms, 722 k-points): 25 s on 4 vCPUs (Intel Xeon).", "Together these used 9.1 vCPU-minutes."]}}